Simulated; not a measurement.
{"formula": "BaCaFe4O8", "space_group": "P-31m", "property": "lattice thermal conductivity", "of": {"temperature_K": 600}, "method": {"name": "the phonons' Boltzmann equation with three-phonon, four-phonon and isotope scattering but none by spins, and wave-like tunnelling between branches, on forces from r²SCAN+U", "program": "The DFT code, phono3py 4.13 and FourPhonon 1.3, with our own scripts for the force constants", "known_error": "In our tests near 300 K, some in PBEsol, crystals that were too anharmonic for this method or had imaginary modes came out at 0.3 to 4 times the measured value."}, "notes": ["The forces are those of the antiferromagnetic state that was calculated, at 0 K. Heat that the spins carry is left out, and so is their scattering of phonons. That scattering would lower the lattice's part, above all where the spins are disordered. In our test at 300 K, MnF₂, MnO and MnTe, and NiO and Fe₂O₃ with a U, came out at 0.7 to 1.4 times their measured conductivities, but Cr₂O₃ at 3.4 times.", "An element's sites are numbered in the order in which the structure lists them.", "Wavevectors q are in the reciprocal axes of the conventional cell.", "The remaining notes are on the crystal's structure and ground state.", "In our tests on oxides, the gap in r²SCAN with a U missed measured ones by 0.5 eV on average, and was about as often too wide as too narrow.", "r²SCAN+U can choose the wrong magnetic order, or give one to a crystal that really has none."], "caution": "Some of these results are doubtful; see the notes after them.", "structure": {"cell": {"a": 5.421, "c": 7.698}, "sites": [["Ba", "1a", 0, 0, 0], ["Ca", "1b", 0, 0, 0.5], ["Fe", "4h", "1/3", "2/3", 0.2402], ["O", "2c", "1/3", "2/3", 0], ["O", "6k", 0.3319, 0, 0.3029]], "relaxed_in": "r²SCAN+U (U = 2.5 eV on Fe)", "starting_structure": "a measured one from the Crystallography Open Database"}, "values": {"conductivity_W_per_m_K": null}, "ground_state": {"method": "r²SCAN+U", "program": "dft", "energy_above_hull_meV_per_atom": 0, "magnetic_order": "antiferromagnetic"}, "notes_on_the_results": {"notes": ["The conductivity isn't settled, since at 600 K the calculated widths of its phonons are on average 8.3% of their frequencies, and we trust this perturbation theory only up to 8%. Without four-phonon scattering, whose calculated rates are unsure once they are so high, the mean width would be 5.1%. The fitted force constants give no imaginary phonon.", "The solution itself came to 1.42 W/(m K), as a mean over directions. That and the figures below may be far off, and count as no values. In our tests, crystals that were too anharmonic mostly came out at 0.4 to 0.9 times their measured conductivities, but CuI at 4 times. The force constants were fitted to the forces in 86 randomly displaced supercells, with Born charges found by perturbation theory with PBEsol+U, on the crystal as relaxed in that, with a U of 3.5 eV on Fe.", "By direction, the solution came to 1.40 W/(m K) in the plane of a and b, and 1.48 along c.", "The heat capacity is 2.76 MJ/(m³ K). In displacements as large as classical thermal motion's, the cubic forces are 27% of the harmonic ones. The strongest bonds set that figure, which says little of a loosely held atom. Over all the modes, most of which carry little heat, the phonons' widths are on average 8.3% of their frequencies, and would be 5.1% without four-phonon scattering. Four-phonon collisions make 28% of the scattering of those that carry the heat.", "Half of the heat is carried by phonons below 111 cm⁻¹, and nine tenths below 306, in a spectrum that reaches 820 and whose widest gap runs from 361 to 490. Half is carried by free paths of over 1.2 nm, in modes that hold 2.8% of the heat capacity. Half is carried by phonons that are faster than 2.3 km/s, and half by those that live longer than 0.54 ps. These medians follow whichever modes still carry the heat, so more scattering can raise them.", "By frequency, in steps of 100 cm⁻¹ from zero, the shares of the heat are 48, 22, 20, 1, 0, 3 and 6%, with 1% above 700. By branch, counted from the lowest at each wavevector, the first 6 carry 14, 28, 3, 2, 2 and 1%, and the other 36 together 51%.", "These are the 8 modes with the largest shares of the heat on this mesh of 567 wavevectors, each with its number of equivalent wavevectors, its frequency, speed and lifetime, and their joint share: branch 2 at q = (1/9, 0, 1/7), ×12, 31 cm⁻¹, 2.9 km/s, 11 ps, 8.1%; branch 2 at q = (1/9, 0, 0), ×6, 25 cm⁻¹, 3.1 km/s, 11 ps, 6.0%; branch 1 at q = (1/9, 0, 1/7), ×12, 29 cm⁻¹, 2.7 km/s, 6.2 ps, 3.9%; branch 1 at q = (1/9, 0, 0), ×6, 22 cm⁻¹, 2.7 km/s, 8.4 ps, 3.4%; branch 1 at q = (0, 0, 1/7), ×2, 19 cm⁻¹, 3.0 km/s, 16 ps, 2.1%; branch 2 at q = (0, 0, 1/7), ×2, 19 cm⁻¹, 3.0 km/s, 16 ps, 2.1%; branch 2 at q = (1/9, 0, 2/7), ×12, 44 cm⁻¹, 2.6 km/s, 3.9 ps, 1.8%; branch 3 at q = (1/9, 0, 0), ×6, 46 cm⁻¹, 5.3 km/s, 0.92 ps, 1.4%. The modes nearest Γ also stand for the longer waves that the mesh misses, so their shares, and those of the lowest frequencies, depend on the mesh. The four-phonon rates are sampled at random, so the lifetime and share of a mode that is scattered mostly that way can be far off.", "It would be 41% higher without four-phonon scattering, the same with one isotope of each element, and the same by relaxation times, which treat every collision as resisting the flow. Tunnelling between modes gives 44% of it, or 0.63 W/(m K), which is left out of the shares of the heat above. Our own correction for the longest sound waves, which phono3py's mesh samples poorly, gives 6% of the conductivity. In grains of 100 nm, whose walls scatter every phonon, it is 1.35 W/(m K), or 95% as much. Of the heat in those grains, tunnelling aside, half is carried below 128 cm⁻¹ and nine tenths below 332, and the lowest three branches carry 39%. With the bulk crystal's tunnelling, the conductivity within such a grain is 1.32 W/(m K) along a, 1.32 along b and 1.40 along c. Tunnelling isn't calculated again for the mean values without four-phonon scattering, with one isotope of each element and in grains, but is held at 0.63 W/(m K).", "By the fitted force constants, the lowest optical mode at Γ is 65 cm⁻¹, moving the atoms mostly perpendicular to c, with 64% of its kinetic energy on Ba and 25% on O (22% on O1); and the lowest mode of the waves that double the cell, at A, is 45 cm⁻¹, moving the atoms mostly perpendicular to c, with 76% of its kinetic energy on Ba and 17% on Fe.", "At 600 K its phonons are strongly damped. Heat then also shifts their frequencies, which is left out, and can change the value by a third or more.", "A separate calculation of its harmonic spectrum, by frozen waves, found no imaginary mode at its own wavevectors."]}, "run_times": {"this_property": ["Drawing of randomly displaced supercells: 3 s on 4 vCPUs (AMD EPYC).", "r²SCAN+U single point, 90 runs (spin-polarised): from 11 s (42 atoms, 6 k-points) to 35 s (70 atoms, 6 k-points) on 16 vCPUs (AMD EPYC), summing to 32 min.", "PBEsol+U single point, 2 runs (14 atoms, spin-polarised): 13 s (48 k-points) and 27 s (245 k-points) on 4 vCPUs (AMD EPYC).", "PBEsol+U relaxation (14 atoms, 48 k-points, spin-polarised, 5 steps): 18 s on 4 vCPUs (AMD EPYC).", "PBEsol+U single point with band energies, 3 runs (14 atoms, 245 k-points, spin-polarised): from 10 s (bands at 19 k-points) to 13 s (bands at 77 k-points) on 16 vCPUs (AMD EPYC), summing to 36 s.", "PBEsol+U DFPT permittivity and Born charges with their ground state (14 atoms, 81 k-points, spin-polarised): 96 s on 16 vCPUs (AMD EPYC).", "phono3py and FourPhonon, phonon Boltzmann transport with three-phonon scattering and randomly sampled four-phonon processes, after a fit of force constants to given forces (14 atoms, 567 three-phonon q-points): 3.0 min on 16 vCPUs (Intel Xeon).", "Together these used 9.9 vCPU-hours."]}}